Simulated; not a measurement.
{"formula": "Ca3Al2N4", "space_group": "C2/c", "property": "large polarons", "method": {"name": "r²SCAN, by Fröhlich's model and Feynman's solution of it, from the band masses, the Born charges and the vibrations at Γ", "program": "dft", "known_error": "In our tests on six simple semiconductors and halides, the electrons' coupling lay within 20% of the value that follows from measurements in five (listed by Devreese, arXiv:cond-mat/0004497) and was half of it in CuCl (whose measured phonon we took from memory), and holes, edges of d or f bands and compounds of Pb, Bi or Po weren't tested."}, "notes": ["Masses are in electron masses, at the polar phonons' energy from each band edge, and α is the Fröhlich coupling. The model leaves out short-range forces, which can trap a carrier whatever its α.", "The remaining notes are on the crystal's structure and ground state.", "The gap in r²SCAN is typically 20 to 30% too narrow, by our tests."], "values": {"electron_frohlich_coupling": 2.36, "electron_polaron_binding_meV": 160, "electron_polaron_mass_m_e": 2.1, "hole_frohlich_coupling": 2.33, "hole_polaron_binding_meV": 160, "hole_polaron_mass_m_e": 2.2, "mean_longitudinal_polar_phonon_meV": 65}, "structure": {"cell": {"a": 10.553, "b": 8.231, "c": 5.494, "beta": 92.14}, "sites": [["Ca", "4e", 0, 0.1012, 0.25], ["Ca", "8f", 0.1156, 0.3619, 0.5458], ["Al", "8f", 0.2048, 0.1187, 0.912], ["N", "8f", 0.1221, 0.319, 0.0194], ["N", "8f", 0.1632, 0.0734, 0.5816]], "relaxed_in": "r²SCAN", "starting_structure": "a measured one from the Crystallography Open Database"}, "ground_state": {"method": "r²SCAN", "program": "dft", "energy_above_hull_meV_per_atom": 0, "magnetic_order": "none"}, "notes_on_the_results": {"notes": ["ε∞ is 5.06 and ε₀ is 16.8, and 1/ε∞ − 1/ε₀, as a mean over directions, is 0.138. The longitudinal polar modes that screen most lie between 34 and 98 meV.", "Electrons, at Γ: the conductivity mass is 1.2, and α uses ⟨√m⟩² = 1.4. Summed over the polar modes, α is 2.36, and with a mean phonon of 66 meV the length √(ħ/2mω) is 6.5 Å. The polaron is bound by 160 meV, and its mass is 2.1. With the band's anisotropy, the coupling adds to the polaron's mass, to first order, as α = 2.69 would in a round band. By direction and band, the masses run from about 0.68 to 2.3 or more, so one mass stands for them only roughly.", "Holes, at Γ: the conductivity mass is 1.1, and α uses ⟨√m⟩² = 1.4. Summed over the polar modes, α is 2.33, and with a mean phonon of 66 meV the length √(ħ/2mω) is 6.5 Å. The polaron is bound by 160 meV, and its mass is 2.2. With the band's anisotropy, the coupling adds to the polaron's mass, to first order, as α = 3.49 would in a round band. By direction and band, the masses run from about 0.36 to 7.2 or more, so one mass stands for them only roughly. The band is no ellipsoid, and by a rough estimate its warping could change the polaron's mass by a tenth to a fifth.", "Each band within 0.12 eV of an edge is calculated out to 0.4 Å⁻¹ from it, and interpolated smoothly between the calculated directions. The conductivity mass is from the carriers' mean squared speed in those bands, by Boltzmann's weights. Their kT is set to two fifths of the phonons' energy, so that a parabolic band's current would be carried at that energy.", "For the coupling and the range of masses, a band is taken as a parabola in each direction, which understates α and the polaron's mass where it flattens further out. Where it doesn't reach the phonons' energy, the parabola is fitted where it comes nearest to that, and is rough. In the coupling, a split-off band counts by its Boltzmann factor at 300 K, or is left out if it's over 0.04 eV away and flat in some direction. A polaron's mass is the conductivity mass times the factor that Feynman's whole solution gives for the ellipsoid that best fits its band."]}, "run_times": {"this_property": ["r²SCAN DFPT Γ-point phonons, permittivity and Born charges with their ground state (18 atoms, 72 k-points, 288-point k-mesh for the field's response in a reduced basis): 8.0 min on 16 vCPUs (AMD EPYC).", "r²SCAN single point with band energies (18 atoms, 48 k-points, bands at 105 k-points): 8 s on 16 vCPUs (AMD EPYC).", "r²SCAN single point with band energies (18 atoms, 48 k-points, bands at 169 k-points): 77 s on 4 vCPUs (Intel Xeon).", "Together these used 2.2 vCPU-hours."]}}